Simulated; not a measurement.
{"formula": "Y2HgOsO8", "space_group": "Cmmm", "property": "band gap", "method": {"name": "HSE06, without phonons or spin–orbit coupling, but for the values that name the coupling", "program": "dft", "known_error": "In our tests on 13 compounds of Ru, Rh or Os without moments, to which it gave under 2.3 eV, HSE06's gap was always wider than the measured one, by 0.35 eV on average."}, "notes": ["HSE06's band edges were sought on its k-mesh, at points where the ground state's bands lie at or near their edges, and where its own levels pointed to a narrower gap. So a place that symmetry doesn't fix is usually taken from those bands, and is only rough.", "The change that spin–orbit coupling makes to the gap is from HSE06 made self-consistent with it.", "Coordinates of k are in the reciprocal axes of the conventional cell."], "structure": {"cell": {"a": 6.63, "b": 6.986, "c": 7.228}, "sites": [["Y", "4k", 0, 0, 0.2457], ["Hg", "2b", 0.5, 0, 0], ["Os", "2c", 0.5, 0, 0.5], ["O", "4g", 0.1978, 0, 0], ["O", "4h", 0.2189, 0, 0.5], ["O", "8n", 0, 0.3156, 0.3184]], "relaxed_in": "r²SCAN", "starting_structure": "a calculated one from the Alexandria database"}, "values": {"band_gap_eV": 1.34, "gap_type": "indirect", "valence_top_at": "near k = (0.46, 0.07, 0.5)", "conduction_bottom_at": "zone-boundary point k = (0, 0, 0.5)", "least_direct_gap_eV": 1.5, "least_direct_gap_at": "zone-boundary point k = (0.5, 0.5, 0.5)", "band_gap_with_spin_orbit_eV": 1.2, "least_direct_gap_with_spin_orbit_eV": 1.35}, "ground_state": {"method": "r²SCAN", "program": "dft", "energy_above_hull_meV_per_atom": 44, "band_gap_eV": 0.72, "band_gap_with_spin_orbit_eV": 0.61, "magnetic_order": "none"}, "run_times": {"this_property": ["HSE06 single point with band energies, 2 runs (12 atoms): 14 s (32 k-points, bands at 2 k-points) and 30 s (108 k-points, bands at 6 k-points) on 16 vCPUs (Intel Xeon).", "HSE06+SOC single point with band energies (12 atoms, 32 k-points, bands at 2 k-points): 1.7 min on 16 vCPUs (Intel Xeon).", "Together these used 39 vCPU-minutes."]}}